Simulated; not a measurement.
{"formula": "SmMn2O5", "space_group": "Pbam", "property": "relaxed structure and formation energy", "method": {"name": "r²SCAN+U (U = 1.7 eV on Mn)", "program": "our DFT code", "known_error": "On oxides and halides with a U in our tests, it missed measured formation enthalpies by 0.03 eV per atom and volumes by 1% on average. Its competing phases and elements may have used any of our builds. Put on one zero, their energies agreed within 0.13 meV per atom in nine of ten, but about one magnetic run in fifty ended in another state."}, "notes": ["A learned potential took the relaxation's first steps, and DFT finished it. No distortion of lower symmetry was looked for, except any that an order of spins or orbitals brings, so the crystal may be unstable against one.", "The hull is built from a list of measured and predicted phases of these elements, in the same method. Most of those were relaxed by a learned potential and then loosely by DFT, which in a few left the potential's cell as it was.", "The energies of the metals with a U, and of O₂, F₂ and Cl₂, each have a shift that is fitted to measured formation enthalpies.", "A label such as Mn1 counts that element's sites, in the structure's order.", "The formation energy is relative to rhombohedral Sm, Mn's fitted energy and O₂'s fitted energy.", "Our list of phases has no other structure of this formula, so none was compared.", "Sm is calculated as trivalent, with its 4f electrons held in the core, so their moment and levels are left out. Its PAW file is pslibrary's, regenerated with an added f projector that was set by agreement with VASP.", "Holding 4f in the core leaves false steps in formation energy from one lanthanide to the next. In our tests against measurement, and relative to La₂O₃, the sesquioxides in plain r²SCAN are bound too weakly by 0.4 eV for each Pr, 0.25 for Nd and 0.1 for Sm, and too strongly by up to 0.1 for Tb to Er and 0.2 for Tm. Gd's and Lu's, with 4f in the valence, are 0.15 and 0.2 too weak on that scale. The steps are smaller in alloys. The energy above the hull mostly cancels these steps. A frozen 4f shell overstates the lanthanides' contraction. In our r²SCAN tests against measured cells, insulators' volumes were typically 2% too large with Pr or Nd and 1 to 2% too small with Dy to Tm, against 0.5% too large with Y, La or Lu. Sm's empty 4f level may really lie below the conduction band, and narrow the gap.", "Its gap is called direct or indirect in the zone of the magnetic cell, which is twice as large as the crystal's primitive cell and folds its bands.", "In our tests on oxides, the gap in r²SCAN with a U missed measured ones by 0.5 eV on average, and was about as often too wide as too narrow.", "r²SCAN+U can choose the wrong magnetic order, or give one to a crystal that really has none."], "caution": "Some of these results are doubtful; see the notes after them.", "structure": {"cell": {"a": 7.407, "b": 8.589, "c": 5.711}, "sites": [["Sm", "4g", 0.1395, 0.3279, 0], ["Mn", "4e", 0, 0, 0.2565], ["Mn", "4h", 0.0883, 0.6497, 0.5], ["O", "4f", 0, 0.5, 0.2755], ["O", "4g", 0.1592, 0.0531, 0], ["O", "4h", 0.1516, 0.0643, 0.5], ["O", "8i", 0.1006, 0.7941, 0.2467]], "relaxed_in": "r²SCAN+U (U = 1.7 eV on Mn)", "before_relaxation": {"source": "a calculated one from the Materials Project", "space_group": "Pbam", "cell": {"a": 7.395, "b": 8.579, "c": 5.706}, "sites": [["Sm", "4g", 0.1396, 0.3279, 0], ["Mn", "4e", 0, 0, 0.256], ["Mn", "4h", 0.0891, 0.6496, 0.5], ["O", "4f", 0, 0.5, 0.2758], ["O", "4g", 0.1597, 0.0531, 0], ["O", "4h", 0.1534, 0.0639, 0.5], ["O", "8i", 0.1009, 0.7938, 0.2482]]}}, "values": {"formation_energy_eV_per_atom": -2.655, "energy_above_hull_meV_per_atom": 0, "band_gap_eV": 1.8, "gap_is_direct": false, "least_direct_gap_eV": 1.84, "density_g_per_cm3": 6.22, "volume_Å3_per_atom": 11.35, "magnetic_order_without_4f_moments": "antiferromagnetic", "kind_of_order_is_decided_in_this_method": true, "net_moment_without_4f_moments_μB_per_formula_unit": 0.0, "dimensions_of_bonding": 3, "is_polar": false, "nearest_neighbours_Å": {"Mn–O": 1.87, "Sm–O": 2.36}, "neighbours": {"Sm": "8 O at 2.36 to 2.50 Å", "Mn1": "6 O (2 at 1.87, 2 at 1.92 and 2 at 1.94 Å) [MnO₆ octahedron, angles 82 to 97°]", "Mn2": "5 O (2 at 1.91, 2 at 1.93 and 1 at 2.06 Å) [MnO₅ square pyramid]", "O1 and O2": "2 Mn at 1.93 to 1.94 Å (97 to 98° apart) and 2 Sm at 2.36 to 2.44 Å", "O3": "3 Mn (2 at 1.87 and 1 at 2.06 Å)", "O4": "2 Mn at 1.91 and 1.92 Å (124° apart) and 2 Sm at 2.40 and 2.50 Å"}, "shortest_distances_of_other_pairs_Å": {"Mn–Mn": 2.78, "Sm–Mn": 3.32, "Sm–Sm": 3.61}, "lowest_mixture_of_other_formulas": [{"formula": "Sm2Mn2O7", "space_group": "Fd-3m", "share_of_atoms": 0.688, "formation_energy_eV_per_atom": -2.827, "structure_is_from": "the Materials Project"}, {"formula": "Mn2O3", "space_group": "Pbca", "share_of_atoms": 0.312, "formation_energy_eV_per_atom": -2.018, "structure_is_from": "the Materials Project"}], "energy_above_that_mixture_meV_per_atom": -81}, "measured": ["Measured: density 6.25 g/cm³ (X-ray)."], "notes_on_the_results": {"notes": ["Through its 8 O, Sm shares edges with 3 Sm and 6 Mn, and corners with 2 Sm and 4 Mn. Through its 6 O, Mn1 shares edges with 4 Sm and 2 Mn, and corners with 4 Mn (Mn–O–Mn 124 to 132°). Through its 5 O, Mn2 shares edges with 2 Sm and 1 Mn, and corners with 4 Sm and 4 Mn (Mn–O–Mn 124 to 132°).", "The relaxed crystal is itself among the listed phases, one from the Materials Project, and the Materials Project or the COD lists a sample in its space group.", "Occupations of the d shells' natural orbitals, out of 1 for each spin, with U = 1.7 eV on Mn: Mn1, majority 0.99 × 3, 0.51, 0.49 and minority 0.33, 0.31, 0.13, 0.12, 0.11; Mn2, majority 1.00, 0.99 × 2, 0.96, 0.46 and minority 0.26, 0.13, 0.09, 0.08 × 2.", "The electrons with a U may settle in several states, and this is the lowest that a search found in this cell."]}, "run_times": {"relaxation_and_ground_state": ["The learned potential PET-OMat, first guess at the structure, which DFT may not use (32 atoms): 11 s on 4 vCPUs (Intel Xeon).", "Our DFT code, r²SCAN+U single point, 23 runs (spin-polarised): from 15 s (32 atoms, 24 k-points, light settings) to 3.1 min (32 atoms, 120 k-points) on 4 vCPUs, summing to 18 min.", "Our DFT code, r²SCAN+U single point, 30 runs (spin-polarised, light settings): from 10 s (32 atoms, 24 k-points) to 28 s (64 atoms, 12 k-points) on 16 vCPUs, summing to 9.1 min.", "Our DFT code, r²SCAN+U single point (64 atoms, 60 k-points, spin-polarised): 6 s on one H100 GPU.", "Our DFT code, r²SCAN+U search for the lowest filling of the orbitals, 2 runs (spin-polarised, light settings): 38 s (32 atoms, 8 k-points) and 52 s (64 atoms, 6 k-points) on 4 vCPUs.", "Our DFT code, r²SCAN+U relaxation (32 atoms, 24 k-points, spin-polarised, 6 steps): 25 s on 16 vCPUs (AMD EPYC).", "Our DFT code, r²SCAN+U relaxation, 2 runs (spin-polarised, 5 steps): 62 s (32 atoms, 24 k-points) and 1.9 min (64 atoms, 12 k-points) on 4 vCPUs.", "Our DFT code, r²SCAN+U single point with band energies, 2 runs (64 atoms, 60 k-points, spin-polarised): 6 s (bands at 23 k-points) and 7 s (bands at 34 k-points) on one H100 GPU.", "Together these used 4.0 vCPU-hours and 19 s of an H100."]}}